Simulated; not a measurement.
{"formula": "BiMgO3", "space_group": "R-3", "property": "refractive index and optical absorption", "method": {"name": "r²SCAN by independent particles, moved to HSE06's gap, without excitons, local fields, phonons or spin–orbit coupling", "program": "dft", "known_error": "In our tests on 54 crystals with direct gaps over 1.2 eV, it missed the refractive index measured below the gap by 3% on average, while Abbe numbers were about a quarter too high, and absorption near the edge was often only half the measured."}, "notes": ["If p, d or f levels of Bi form a band edge, spin–orbit coupling mixes them, which can brighten a weak or forbidden transition, though not one that parity forbids.", "The onsets share the error of HSE06's gap. In our tests on 150 semiconductors to which it gave 1 to 4 eV, HSE06 missed the measured gap by 0.3 eV on average, and was up to about 1 eV too narrow in ionic ones.", "Coordinates of k are in the reciprocal axes of the conventional cell.", "The remaining notes are on the crystal's structure and ground state.", "The gap in r²SCAN is typically 20 to 30% too narrow, by our tests."], "caution": "Some of these results are doubtful; see the notes after them.", "values": {"refractive_index_at_long_wavelengths": 2.34, "electronic_permittivity": 5.48, "refractive_index_at_589_nm": 3.1, "refractive_index_at_589_nm_by_polarisation": {"across c": 3.25, "along c": 2.77}, "birefringence_at_long_wavelengths": 0.013, "birefringence_at_589_nm": 0.47, "abbe_number": null, "onset_of_direct_absorption_at_1_per_μm_eV": 2.15, "onset_above_band_gap_eV": 0.35, "onset_of_direct_absorption_at_10_per_μm_eV": 2.2, "direct_absorption_at_589_nm_per_μm": 0, "efficiency_of_an_ideal_solar_cell_0.5_μm_thick_by_direct_absorption_percent": 15.8}, "structure": {"cell": {"a": 5.568, "c": 15.047}, "sites": [["Bi", "3a", 0, 0, 0], ["Bi", "3b", 0, 0, 0.5], ["Mg", "6c", 0, 0, 0.1986], ["O", "18f", 0.0157, 0.2981, 0.9088]], "relaxed_in": "r²SCAN", "starting_structure": "a guess, made by putting other elements into another crystal's structure, and relaxing or resizing it with learned potentials"}, "ground_state": {"method": "r²SCAN", "program": "dft", "energy_above_hull_meV_per_atom": 99, "magnetic_order": "none"}, "notes_on_the_results": {"notes": ["Every transition is moved up by 0.66 eV, which makes the least direct gap 2.15 eV, as in HSE06. The band gap in HSE06 is 1.79 eV, and without phonons nothing is absorbed between the two.", "The transition across r²SCAN's least direct gap, at the zone-boundary point k = (0.5, 0, 0.5), is weak: its Kane energy 2|p|²/m is 0.93 eV, as a mean over polarisations (1.2 across c and 0.29 along c). The first transition at that point whose mean Kane energy is 1 eV or more lies 1.70 eV higher. But absorption is strong just above that gap, so the transition across the least direct gap doesn't describe the edge.", "Up to 9 eV, the mean ε₂, smoothed by 0.1 eV, has peaks of 7.0 at 2.5 eV, 3.2 at 4.4 eV, 3.3 at 5.5 eV and 5.9 at 7.2 eV.", "The mean index doesn't rise from 656 nm to 486, where it is 2.71 and 2.39, so it has no Abbe number.", "Sunlight (AM1.5G) offers 19.8 mA/cm² above the band gap of 1.79 eV, of which a film 500 nm thick on a mirror, with no reflection at its front, absorbs 11.6 by direct transitions. With only the radiative loss of a perfect absorber with that gap, a film's efficiency would be 15.8%. With so indirect a gap a real film also absorbs with a phonon's help, as silicon does, and could be far more efficient.", "Spin–orbit coupling, which is left out, narrows the least direct gap by 0.06 eV, and may move the onsets by as much. The absorption at 589 nm could then be much stronger.", "The remaining notes are on the crystal's structure and ground state.", "Learned potentials relaxed some other structures of this formula and put them higher, and DFT didn't calculate them, so one may still be lower."]}, "run_times": {"this_property": ["HSE06 single point with band energies (10 atoms, 5×5×5 k-mesh, bands at 4 k-points): 20 s on 16 vCPUs (AMD EPYC).", "r²SCAN single point with independent-particle optics (10 atoms, 5×5×5 k-mesh, 73 bands, k·p interpolation between the k-points): 32 s on 4 vCPUs (AMD EPYC).", "r²SCAN single point with independent-particle optics (10 atoms, 5×5×5 k-mesh, 1 k-point for the optics, 14 empty bands): 10 s on 4 vCPUs (AMD EPYC).", "Together these used 8.1 vCPU-minutes."]}}